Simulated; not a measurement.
{"formula": "MnFe3O5", "space_group": "Cmcm", "property": "band gap and magnetic moments under pressure", "method": {"name": "r²SCAN+U (U = 1.7 eV on Mn and 2.5 eV on Fe), from cells of slightly less and more volume with the shape and atoms relaxed, at 0 K", "program": "dft", "known_error": "In our tests of r²SCAN on nine mostly stiff crystals without moments, the gap's dE/d ln V was on average 1.0 eV from the measured one and its dE/dP 7 meV per GPa, though a soft crystal's error per GPa can be many times that, and those tests say nothing of a magnet's slopes."}, "notes": ["The remaining notes are on the crystal's structure and ground state.", "In our tests on oxides, the gap in r²SCAN with a U missed measured ones by 0.5 eV on average, and was about as often too wide as too narrow.", "r²SCAN+U can choose the wrong magnetic order, or give one to a crystal that really has none."], "caution": "The crystal's structure or ground state is in some doubt; see the notes after the results.", "structure": {"cell": {"a": 2.947, "b": 9.951, "c": 12.567}, "sites": [["Mn", "4c", 0, 0.4868, 0.25], ["Fe", "4a", 0, 0, 0], ["Fe", "8f", 0, 0.2622, 0.6127], ["O", "4c", 0, 0.8319, 0.25], ["O", "8f", 0, 0.0983, 0.1411], ["O", "8f", 0, 0.3501, 0.0475]], "relaxed_in": "r²SCAN+U (U = 1.7 eV on Mn and 2.5 eV on Fe)", "starting_structure": "a calculated one from the Open Quantum Materials Database"}, "values": {"gap_slope_with_pressure_meV_per_GPa": -8.1, "gap_slope_with_log_volume_eV": 1.48, "least_direct_gap_slope_with_log_volume_eV": 1.47, "log_moment_slope_with_log_volume": 0.1, "hydrostatic_bulk_modulus_GPa": 182}, "ground_state": {"method": "r²SCAN+U", "program": "dft", "energy_above_hull_meV_per_atom": 52, "band_gap_eV": 1.26, "magnetic_order": "antiferromagnetic", "kind_of_order_is_decided_in_this_method": false}, "notes_on_the_results": {"notes": ["With 2% less and more volume (steps of 0.02 in ln V), and the shape and atoms relaxed, in the same magnetic order, the pressure changes by +3.83 and −3.46 GPa, which is a bulk modulus of 182 GPa. Each 1% of volume changes a by 0.30%, b by 0.36% and c by 0.35%.", "The r²SCAN+U gap changes by −29 meV when squeezed and by +30 meV when stretched, so dE/d ln V is 1.48 eV and dE/dP is −8.1 meV per GPa.", "The gap stays direct, so the least direct gap has nearly the same slope.", "The integral of the spin density's size, which is 1.94 μB per atom, changes by −0.22% when squeezed and by +0.20% when stretched, so d ln m/d ln V is 0.10.", "The remaining notes are on the crystal's structure and ground state.", "The lowest calculated mixture of competing phases rests on the fitted energy of Fe, with which that metal's compounds are usually off by 0.1 eV for each of its atoms, and seldom by over 0.3. Alloys and other metal-rich compounds of Fe are left out in r²SCAN+U, and one of them might lower the mixture.", "The magnetic order is undecided, since the lowest states are too close to rank with confidence.", "The gap depends on the order: in r²SCAN+U and on the same k-points, another state, with a net moment of 1.0 μB per formula unit, has a gap that is 0.69 eV narrower.", "In its magnetic order, a distortion strains the crystal by up to 0.3% and shifts atoms by up to 0.04 Å, which is averaged out in the structure that is given."]}, "run_times": {"this_property": ["r²SCAN+U relaxation in a fixed cell, 7 runs (36 atoms, 126 k-points, spin-polarised): from 43 s (2 steps) to 3.0 min (6 steps) on 16 vCPUs (AMD EPYC), summing to 13 min.", "r²SCAN+U single point with band energies, 3 runs (36 atoms, 126 k-points, bands at 45 k-points, spin-polarised): 43 to 72 s each on 16 vCPUs (AMD EPYC), summing to 2.7 min.", "Together these used 4.2 vCPU-hours."]}}